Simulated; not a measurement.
{"material": "NbB on SiGe(001)", "family": "metallic compounds on silicon and germanium", "design": {"semiconductor": "SiGe", "face": "(001)", "contact": "NbB"}, "name": "NbB on SiGe(001)", "semiconductor": "SiGe", "semiconductor_face": "(001)", "contact": "NbB", "contact_structure": "relaxed from COD 1511254", "contact_space_group": "Cmcm", "spin": "none, so any magnetic order is left out", "terminating_element": null, "segregated_element": null, "method": "Periodic cells of alternating semiconductor and contact, each with two interfaces and its own orientation of the contact, which takes the strain. The learned potential PET-MAD chose each cell's endings and arrangement. Our DFT code then relaxed all but the semiconductor's middle in r²SCAN (PAW, 480 eV). A barrier joins r²SCAN's Fermi level to the bulk's HSE06 band edges through the electrostatic potential in that middle, with spin–orbit coupling in the valence edge. It and the interface energy are means of the cell's two interfaces. The interface energy is against the bulk semiconductor and the strained contact, whose strain energy is the learned potential's, at the chemical potentials given, which are in the middle of any range that is left free, and against the pure element for any added atoms. That with no reservoir has each cell at the potentials that favour it least, of those that the two crystals allow. A relaxation has settled once its forces are under 0.12 eV/Å and the next step promises under 0.03 eV, or once they are under 0.35 eV/Å and two steps have gained under 0.03 eV.", "check_against_measurements": {"summary": "This method failed its comparison with measurements on such contacts. Against published barriers of 12 compound contacts on Si and Ge, half of them sputtered nitrides and most with one reading, it was 0.30 eV off (root mean square). The difference between two contacts was 0.36 eV off, which is worse than the 0.26 eV of predicting none, and had the right sign in only 7 of 18 pairs that differ by 0.2 eV or more. Three of the nitrides, including the worst miss, had an amorphous layer at the interface, which the calculation lacks, but it fails without them too. SiGe and interface energies are unchecked. So these values are this method's, and aren't known to be a real contact's.", "properties": {}}, "notes": ["every interface is clean and at 0 K; the search lets the outer 3 to 4 Å of each crystal mix, which for a reactive metal can take up most or all of the contact, as that may be only 11 Å thick", "the search is short and can miss the lowest arrangement, and the barriers have no image lowering or band bending", "the k-mesh is shifted to leave out the zone's centre, so states at a band's very edge aren't sampled; a negative barrier means that the Fermi level lies in the band, and its size is rough", "VASP supplied the band edges' small steps from the k-mesh to the true extrema, and the spin–orbit shift", "SiGe is an ordered crystal, which stands for the alloy with equal parts"], "electron_barrier_eV": 0.6, "hole_barrier_eV": 0.43, "hse06_band_gap_eV": 1.03, "interface_energy_J_per_m2": 1.77, "interface_energy_with_no_reservoir_J_per_m2": 2.75, "values_are": "means over the cells", "cells_without_a_result": 0, "barrier_standard_error_eV": 0.08, "barrier_standard_error_is": "from the 0.14 eV by which such a contact's cells usually scatter", "chemical_potentials_against_the_elements_eV": {"Si": 0.01, "Ge": 0.01, "Nb": -0.85, "B": -0.85}, "cells": [{"contact_face": "(110)", "contact_strains_percent": [5.0, -1.1], "area_angstrom2": 92.2, "formula": "B48Ge49Nb61Si53", "electron_barrier_eV": 0.56, "hole_barrier_eV": 0.47, "interface_energy_J_per_m2": 1.76, "k_mesh": [4, 2, 1], "largest_force_eV_per_angstrom": 0.057, "relaxation_settled": true, "thickest_mixed_layer_angstrom": 1.3, "contact_atoms": 109, "contact_atoms_over_3.6_angstrom_from_the_semiconductors": 77, "structure_from_the_learned_potential": {"lattice_angstrom": [[7.841, 0.0, 0.0], [0.0, 11.762, 0.0], [-0.191, 3.959, 37.489]], "species": ["Nb", "Nb", "Nb", "Nb", "Nb", "Nb", "B", "B", "B", "B", "B", "B", "B", "B", "B", "B", "B", "B", "Nb", "Nb", "Nb", "Nb", "Nb", "Nb", "Nb", "Nb", "Nb", "Nb", "Nb", "Nb", "Si", "Si", "Si", "Si", "Si", "Si", "Ge", "Ge", "Ge", "Ge", "Ge", "Ge", "Si", "Si", "Si", "Si", "Si", "Si", "Ge", "Ge", "Ge", "Ge", "Ge", "Ge", "Si", "Si", "Si", "Si", "Si", "Si", "Ge", "Ge", "Ge", "Ge", "Ge", "Ge", "Si", "Si", "Si", "Si", "Si", "Si", "Ge", "Ge", "Ge", "Ge", "Ge", "Ge", "Si", "Si", "Si", "Si", "Si", "Si", "Ge", "Ge", "Ge", "Ge", "Ge", "Ge", "Si", "Si", "Si", "Si", "Si", "Si", "Ge", "Ge", "Ge", "Ge", "Ge", "Ge", "Si", "Si", "Si", "Si", "Si", "Si", "Si", "Ge", "Ge", "Ge", "Ge", "Ge", "Ge", "Si", "Si", "Si", "Si", "Si", "Ge", "Ge", "Nb", "Ge", "Ge", "Ge", "Si", "Si", "Si", "Si", "Ge", "Ge", "Si", "Nb", "Nb", "Nb", "Nb", "Nb", "Nb", "Nb", "Nb", "Nb", "Nb", "Nb", "Nb", "B", "B", "B", "B", "B", "B", "B", "B", "B", "B", "B", "B", "Nb", "Nb", "Nb", "Nb", "Nb", "Nb", "Nb", "Nb", "Nb", "Nb", "Nb", "Nb", "B", "B", "B", "B", "B", "B", "B", "B", "B", "B", "B", "B", "Nb", "Nb", "Nb", "Nb", "Nb", "Nb", "Nb", "Nb", "Nb", "Nb", "Nb", "Nb", "B", "B", "B", "B", "B", "B", "B", "B", "B", "B", "B", "B", "Nb", "Nb", "Nb", "Nb", "Nb", "Nb"], "cartesian_positions_angstrom": [[5.218, 6.879, -15.824], [7.83, 10.806, -15.812], [0.009, 4.909, -15.808], [2.6, 8.839, -15.81], [2.608, 2.952, -15.788], [5.205, 1.008, -15.787], [6.498, 8.81, -14.957], [3.86, 10.767, -14.936], [1.26, 6.849, -14.929], [3.872, 4.854, -14.909], [1.248, 0.925, -14.891], [6.502, 2.864, -14.886], [7.268, 6.945, -14.588], [4.658, 8.951, -14.589], [2.021, 10.906, -14.543], [2.056, 4.962, -14.536], [7.249, 1.09, -14.52], [4.66, 3.017, -14.511], [5.912, 4.894, -13.685], [3.268, 6.861, -13.69], [0.702, 2.936, -13.675], [5.894, 10.836, -13.679], [0.664, 8.836, -13.686], [3.256, 1.01, -13.666], [5.87, 7.838, -12.898], [3.254, 9.792, -12.856], [0.664, 5.882, -12.849], [0.614, 11.755, -12.796], [3.318, 3.933, -12.79], [5.882, 1.961, -12.757], [4.464, 11.69, -11.618], [7.304, 3.983, -11.613], [6.708, 9.955, -11.418], [5.066, 5.729, -11.414], [7.844, 7.822, -11.263], [3.924, 7.864, -11.244], [2.662, 5.802, -11.039], [1.27, 9.878, -11.041], [3.865, 2.181, -10.7], [0.057, 1.736, -10.699], [7.82, 5.817, -9.97], [3.953, 9.881, -9.965], [5.882, 1.962, -9.257], [1.962, 1.963, -9.201], [5.66, 5.838, -9.062], [6.113, 9.854, -9.058], [2.001, 5.839, -8.788], [1.924, 9.854, -8.791], [5.901, 0.067, -7.712], [5.862, 3.862, -7.716], [5.883, 7.845, -7.703], [1.938, 0.126, -7.608], [1.982, 3.802, -7.61], [1.962, 7.847, -7.515], [3.942, 0.018, -6.27], [3.948, 3.881, -6.248], [3.966, 7.861, -6.227], [-0.028, 0.042, -6.247], [-0.022, 3.904, -6.272], [-0.043, 7.824, -6.227], [3.921, 1.96, -4.852], [3.921, 5.881, -4.852], [3.921, 9.802, -4.852], [0.0, 1.96, -4.852], [0.0, 5.881, -4.852], [0.0, 9.802, -4.852], [5.881, 9.802, -3.465], [5.881, 1.96, -3.465], [5.881, 5.881, -3.465], [1.96, 9.802, -3.465], [1.96, 1.96, -3.465], [1.96, 5.881, -3.465], [5.881, 0.0, -2.079], [5.881, 3.921, -2.079], [5.881, 7.841, -2.079], [1.96, 0.0, -2.079], [1.96, 3.921, -2.079], [1.96, 7.841, -2.079], [0.0, 7.841, -0.693], [0.0, 0.0, -0.693], [0.0, 3.921, -0.693], [3.921, 7.841, -0.693], [3.921, 0.0, -0.693], [3.921, 3.921, -0.693], [0.0, 9.802, 0.693], [0.0, 1.96, 0.693], [0.0, 5.881, 0.693], [3.921, 9.802, 0.693], [3.921, 1.96, 0.693], [3.921, 5.881, 0.693], [1.96, 5.881, 2.079], [1.96, 9.802, 2.079], [1.96, 1.96, 2.079], [5.881, 5.881, 2.079], [5.881, 9.802, 2.079], [5.881, 1.96, 2.079], [1.96, 7.841, 3.465], [1.96, 0.0, 3.465], [1.96, 3.921, 3.465], [5.881, 7.841, 3.465], [5.881, 0.0, 3.465], [5.881, 3.921, 3.465], [3.921, 3.921, 4.852], [3.921, 7.841, 4.852], [3.921, 0.0, 4.852], [7.841, 3.921, 4.852], [7.841, 7.841, 4.852], [7.841, 0.0, 4.852], [5.612, 1.723, 7.268], [4.028, 5.899, 6.242], [3.97, 9.832, 6.452], [3.656, 1.949, 6.079], [7.8, 5.889, 6.246], [7.911, 9.82, 6.305], [7.734, 1.922, 6.175], [2.003, 5.957, 7.483], [1.82, 1.831, 7.575], [5.931, 5.929, 7.797], [6.074, 10.177, 7.833], [1.934, 9.894, 7.896], [5.774, 3.66, 8.785], [1.945, 3.91, 8.631], [6.832, 1.026, 9.218], [6.428, 7.978, 9.18], [1.872, 0.141, 9.272], [2.2, 6.754, 9.702], [3.719, 3.174, 9.999], [8.162, 3.081, 10.144], [4.412, 0.923, 10.245], [1.728, 9.098, 10.245], [7.007, 10.617, 10.396], [6.981, 5.202, 10.472], [4.495, 6.898, 10.416], [5.771, 3.019, 11.574], [0.444, 7.046, 11.602], [0.507, 1.016, 11.651], [3.02, 5.021, 11.65], [3.052, 10.923, 11.622], [5.657, 8.838, 11.686], [3.059, 7.972, 12.476], [3.082, 2.076, 12.458], [5.691, 0.081, 12.451], [0.458, 9.856, 12.533], [0.44, 4.01, 12.598], [5.615, 5.94, 12.574], [1.672, 5.916, 13.359], [4.311, 9.831, 13.349], [4.32, 3.929, 13.345], [6.934, 1.945, 13.363], [1.71, 11.75, 13.381], [6.902, 7.831, 13.384], [5.091, 2.106, 13.707], [2.485, 4.051, 13.74], [2.493, 9.97, 13.734], [7.696, 6.062, 13.744], [7.703, 0.13, 13.754], [5.069, 7.986, 13.774], [3.748, 0.096, 14.613], [1.134, 2.043, 14.626], [1.123, 7.935, 14.639], [6.349, 3.994, 14.637], [6.344, 9.884, 14.631], [3.718, 5.97, 14.645], [1.093, 4.979, 15.546], [1.098, 10.847, 15.544], [6.319, 6.93, 15.558], [3.712, 3.006, 15.523], [6.324, 1.044, 15.529], [3.704, 8.894, 15.538], [7.584, 2.934, 16.44], [7.582, 8.819, 16.447], [4.965, 4.898, 16.444], [2.36, 0.976, 16.436], [4.97, 10.78, 16.437], [2.353, 6.866, 16.449], [0.522, 1.131, 16.806], [0.522, 7.017, 16.816], [5.748, 3.088, 16.808], [3.14, 10.94, 16.804], [5.747, 8.976, 16.813], [3.133, 5.049, 16.814], [7.013, 10.863, 17.704], [7.01, 4.982, 17.708], [4.4, 1.064, 17.7], [1.788, 8.905, 17.712], [4.396, 6.944, 17.716], [1.784, 3.023, 17.702], [1.752, 5.941, 18.61], [1.755, 0.062, 18.601], [6.98, 7.9, 18.612], [4.364, 3.983, 18.604], [6.98, 2.023, 18.6], [4.368, 9.863, 18.607], [0.4, 3.915, 19.5], [0.406, 9.792, 19.501], [5.629, 5.871, 19.51], [3.014, 1.956, 19.495], [5.63, 11.758, 19.493], [3.021, 7.831, 19.509], [1.18, 2.111, 19.865], [1.189, 7.984, 19.872], [6.405, 4.071, 19.87], [3.796, 0.151, 19.862], [6.415, 9.944, 19.866], [3.796, 6.028, 19.876], [7.673, 0.079, 20.756], [7.669, 5.953, 20.785], [5.056, 2.046, 20.755], [2.448, 9.873, 20.779], [5.062, 7.908, 20.79], [2.437, 3.999, 20.769]]}, "structure_relaxed_in_r2scan": {"lattice_angstrom": [[7.841, 0.0, 0.0], [0.0, 11.762, 0.0], [-0.191, 3.934, 37.465]], "species": ["Nb", "Nb", "Nb", "Nb", "Nb", "Nb", "B", "B", "B", "B", "B", "B", "B", "B", "B", "B", "B", "B", "Nb", "Nb", "Nb", "Nb", "Nb", "Nb", "Nb", "Nb", "Nb", "Nb", "Nb", "Nb", "Si", "Si", "Si", "Si", "Si", "Si", "Ge", "Ge", "Ge", "Ge", "Ge", "Ge", "Si", "Si", "Si", "Si", "Si", "Si", "Ge", "Ge", "Ge", "Ge", "Ge", "Ge", "Si", "Si", "Si", "Si", "Si", "Si", "Ge", "Ge", "Ge", "Ge", "Ge", "Ge", "Si", "Si", "Si", "Si", "Si", "Si", "Ge", "Ge", "Ge", "Ge", "Ge", "Ge", "Si", "Si", "Si", "Si", "Si", "Si", "Ge", "Ge", "Ge", "Ge", "Ge", "Ge", "Si", "Si", "Si", "Si", "Si", "Si", "Ge", "Ge", "Ge", "Ge", "Ge", "Ge", "Si", "Si", "Si", "Si", "Si", "Si", "Si", "Ge", "Ge", "Ge", "Ge", "Ge", "Ge", "Si", "Si", "Si", "Si", "Si", "Ge", "Ge", "Nb", "Ge", "Ge", "Ge", "Si", "Si", "Si", "Si", "Ge", "Ge", "Si", "Nb", "Nb", "Nb", "Nb", "Nb", "Nb", "Nb", "Nb", "Nb", "Nb", "Nb", "Nb", "B", "B", "B", "B", "B", "B", "B", "B", "B", "B", "B", "B", "Nb", "Nb", "Nb", "Nb", "Nb", "Nb", "Nb", "Nb", "Nb", "Nb", "Nb", "Nb", "B", "B", "B", "B", "B", "B", "B", "B", "B", "B", "B", "B", "Nb", "Nb", "Nb", "Nb", "Nb", "Nb", "Nb", "Nb", "Nb", "Nb", "Nb", "Nb", "B", "B", "B", "B", "B", "B", "B", "B", "B", "B", "B", "B", "Nb", "Nb", "Nb", "Nb", "Nb", "Nb"], "cartesian_positions_angstrom": [[5.224, 6.88, -15.834], [7.835, 10.809, -15.819], [0.01, 4.913, -15.814], [2.604, 8.843, -15.811], [2.61, 2.949, -15.797], [5.223, 1.008, -15.795], [6.485, 8.803, -14.958], [3.858, 10.764, -14.943], [1.247, 6.85, -14.936], [3.86, 4.851, -14.913], [1.25, 0.912, -14.904], [6.492, 2.862, -14.888], [7.265, 6.942, -14.588], [4.672, 8.946, -14.591], [2.034, 10.911, -14.558], [2.057, 4.959, -14.548], [7.26, 1.078, -14.527], [4.667, 3.015, -14.52], [5.896, 4.902, -13.683], [3.274, 6.879, -13.727], [0.713, 2.946, -13.708], [5.909, 10.843, -13.678], [0.677, 8.863, -13.715], [3.276, 1.047, -13.689], [5.869, 7.844, -12.896], [3.267, 9.812, -12.861], [0.666, 5.876, -12.86], [0.642, 11.75, -12.785], [3.31, 3.915, -12.783], [5.9, 1.961, -12.744], [4.449, 11.674, -11.627], [7.333, 3.999, -11.629], [6.728, 9.955, -11.42], [5.031, 5.735, -11.411], [7.863, 7.808, -11.301], [3.895, 7.881, -11.271], [2.628, 5.808, -11.074], [1.297, 9.872, -11.061], [3.88, 2.144, -10.666], [0.026, 1.768, -10.655], [7.801, 5.819, -9.961], [3.97, 9.858, -9.943], [5.873, 1.958, -9.193], [1.958, 1.956, -9.181], [5.634, 5.832, -9.068], [6.143, 9.857, -9.063], [1.989, 5.838, -8.802], [1.935, 9.836, -8.794], [5.889, 0.048, -7.69], [5.862, 3.872, -7.696], [5.886, 7.843, -7.725], [1.913, 0.109, -7.604], [1.999, 3.808, -7.606], [1.964, 7.836, -7.515], [3.923, 0.01, -6.264], [3.952, 3.882, -6.234], [3.971, 7.866, -6.232], [-0.039, 0.039, -6.233], [-0.011, 3.909, -6.267], [-0.044, 7.815, -6.232], [3.921, 1.96, -4.852], [3.921, 5.881, -4.852], [3.921, 9.802, -4.852], [0.0, 1.96, -4.852], [0.0, 5.881, -4.852], [0.0, 9.802, -4.852], [5.881, 9.802, -3.465], [5.881, 1.96, -3.465], [5.881, 5.881, -3.465], [1.96, 9.802, -3.465], [1.96, 1.96, -3.465], [1.96, 5.881, -3.465], [5.881, 0.0, -2.079], [5.881, 3.921, -2.079], [5.881, 7.841, -2.079], [1.96, 0.0, -2.079], [1.96, 3.921, -2.079], [1.96, 7.841, -2.079], [0.0, 7.841, -0.693], [0.0, 0.0, -0.693], [0.0, 3.921, -0.693], [3.921, 7.841, -0.693], [3.921, 0.0, -0.693], [3.921, 3.921, -0.693], [0.0, 9.802, 0.693], [0.0, 1.96, 0.693], [0.0, 5.881, 0.693], [3.921, 9.802, 0.693], [3.921, 1.96, 0.693], [3.921, 5.881, 0.693], [1.96, 5.881, 2.079], [1.96, 9.802, 2.079], [1.96, 1.96, 2.079], [5.881, 5.881, 2.079], [5.881, 9.802, 2.079], [5.881, 1.96, 2.079], [1.96, 7.841, 3.465], [1.96, 0.0, 3.465], [1.96, 3.921, 3.465], [5.881, 7.841, 3.465], [5.881, 0.0, 3.465], [5.881, 3.921, 3.465], [3.921, 3.921, 4.852], [3.921, 7.841, 4.852], [3.921, 0.0, 4.852], [7.841, 3.921, 4.852], [7.841, 7.841, 4.852], [7.841, 0.0, 4.852], [5.633, 1.645, 7.299], [4.013, 5.901, 6.227], [3.959, 9.838, 6.459], [3.705, 1.947, 6.081], [7.783, 5.895, 6.254], [7.922, 9.819, 6.29], [7.759, 1.926, 6.195], [1.997, 5.988, 7.475], [1.886, 1.843, 7.575], [5.886, 5.918, 7.778], [6.076, 10.118, 7.794], [1.919, 9.917, 7.916], [5.771, 3.656, 8.82], [1.965, 3.939, 8.6], [6.919, 1.132, 9.248], [6.394, 7.968, 9.178], [1.926, 0.169, 9.294], [2.186, 6.782, 9.707], [3.708, 3.163, 10.006], [8.351, 3.108, 10.256], [4.464, 0.907, 10.222], [1.714, 9.146, 10.259], [6.974, 10.611, 10.35], [7.014, 5.182, 10.498], [4.489, 6.882, 10.435], [5.772, 3.028, 11.552], [0.433, 7.069, 11.597], [0.487, 0.972, 11.635], [2.969, 5.032, 11.64], [3.065, 10.929, 11.617], [5.654, 8.832, 11.659], [3.037, 7.959, 12.498], [3.072, 2.059, 12.449], [5.697, 0.065, 12.469], [0.45, 9.846, 12.543], [0.421, 4.024, 12.642], [5.614, 5.955, 12.581], [1.649, 5.955, 13.366], [4.301, 9.827, 13.355], [4.302, 3.948, 13.34], [6.918, 1.955, 13.366], [1.701, 11.746, 13.38], [6.891, 7.851, 13.395], [5.102, 2.098, 13.705], [2.496, 4.03, 13.745], [2.492, 9.977, 13.744], [7.694, 6.092, 13.76], [7.716, 0.117, 13.766], [5.062, 8.007, 13.775], [3.743, 0.102, 14.614], [1.12, 2.047, 14.626], [1.113, 7.954, 14.645], [6.332, 4.001, 14.634], [6.339, 9.894, 14.637], [3.708, 5.977, 14.64], [1.1, 4.983, 15.547], [1.103, 10.848, 15.546], [6.314, 6.936, 15.557], [3.72, 3.006, 15.518], [6.328, 1.046, 15.532], [3.708, 8.9, 15.545], [7.58, 2.941, 16.425], [7.572, 8.826, 16.439], [4.953, 4.91, 16.428], [2.355, 0.981, 16.426], [4.958, 10.788, 16.427], [2.345, 6.878, 16.437], [0.528, 1.118, 16.803], [0.524, 7.004, 16.812], [5.756, 3.069, 16.807], [3.144, 10.927, 16.802], [5.748, 8.962, 16.812], [3.139, 5.032, 16.809], [7.002, 10.86, 17.693], [7.003, 4.974, 17.69], [4.392, 1.06, 17.687], [1.778, 8.897, 17.703], [4.388, 6.939, 17.702], [1.781, 3.018, 17.686], [1.759, 5.932, 18.597], [1.762, 0.055, 18.595], [6.986, 7.894, 18.602], [4.374, 3.974, 18.587], [6.987, 2.014, 18.588], [4.374, 9.857, 18.594], [0.398, 3.908, 19.477], [0.392, 9.795, 19.478], [5.627, 5.866, 19.492], [3.009, 1.956, 19.477], [5.618, 11.763, 19.469], [3.016, 7.83, 19.492], [1.186, 2.094, 19.848], [1.195, 7.955, 19.861], [6.412, 4.044, 19.856], [3.802, 0.133, 19.849], [6.417, 9.92, 19.854], [3.803, 6.003, 19.86], [7.659, 0.059, 20.732], [7.67, 5.93, 20.756], [5.056, 2.03, 20.732], [2.435, 9.853, 20.748], [5.06, 7.894, 20.77], [2.439, 3.98, 20.74]]}}, {"contact_face": "(110)", "contact_strains_percent": [6.1, -2.1], "area_angstrom2": 76.9, "formula": "B40Ge42Nb50Si45", "electron_barrier_eV": 0.62, "hole_barrier_eV": 0.41, "interface_energy_J_per_m2": 1.65, "depth_of_the_deepest_atom_whose_bonding_differs_from_the_bulks_angstrom": 4.2, "k_mesh": [6, 2, 1], "largest_force_eV_per_angstrom": 0.052, "relaxation_settled": true, "thickest_mixed_layer_angstrom": 0.0, "contact_atoms": 90, "contact_atoms_over_3.6_angstrom_from_the_semiconductors": 65, "structure_from_the_learned_potential": {"lattice_angstrom": [[3.921, 3.921, 0.0], [-11.762, 7.841, 0.0], [4.538, -4.936, 37.752]], "species": ["Nb", "Nb", "Nb", "Nb", "Nb", "B", "B", "B", "B", "B", "B", "B", "B", "B", "B", "Nb", "Nb", "Nb", "Nb", "Nb", "Nb", "Nb", "Nb", "Nb", "Nb", "Ge", "Ge", "Si", "Ge", "Si", "Si", "Si", "Si", "Si", "Ge", "Ge", "Ge", "Ge", "Ge", "Si", "Si", "Si", "Si", "Si", "Ge", "Ge", "Ge", "Ge", "Ge", "Si", "Si", "Si", "Si", "Si", "Ge", "Ge", "Ge", "Ge", "Ge", "Si", "Si", "Si", "Si", "Si", "Ge", "Ge", "Ge", "Ge", "Ge", "Si", "Si", "Si", "Si", "Si", "Ge", "Ge", "Ge", "Ge", "Ge", "Si", "Si", "Si", "Si", "Si", "Ge", "Ge", "Ge", "Ge", "Ge", "Si", "Si", "Si", "Si", "Si", "Ge", "Ge", "Ge", "Ge", "Ge", "Si", "Si", "Si", "Si", "Si", "Ge", "Ge", "Ge", "Ge", "Si", "Si", "Si", "Si", "Nb", "Nb", "Nb", "Nb", "Nb", "Nb", "Nb", "Nb", "Nb", "Nb", "B", "B", "B", "B", "B", "B", "B", "B", "B", "B", "Nb", "Nb", "Nb", "Nb", "Nb", "Nb", "Nb", "Nb", "Nb", "Nb", "B", "B", "B", "B", "B", "B", "B", "B", "B", "B", "Nb", "Nb", "Nb", "Nb", "Nb", "Nb", "Nb", "Nb", "Nb", "Nb", "B", "B", "B", "B", "B", "B", "B", "B", "B", "B", "Nb", "Nb", "Nb", "Nb", "Nb"], "cartesian_positions_angstrom": [[1.118, 5.602, -14.11], [0.338, 0.884, -14.073], [-2.029, 6.385, -14.07], [-5.128, 7.17, -14.054], [-8.272, 7.957, -14.051], [0.703, 3.146, -13.203], [-2.436, 3.937, -13.203], [-7.902, 10.227, -13.175], [-5.528, 4.721, -13.171], [-4.736, 9.422, -13.146], [-1.01, 2.584, -12.827], [-4.128, 3.362, -12.816], [-3.322, 8.082, -12.782], [-9.616, 9.634, -12.785], [-6.442, 8.838, -12.758], [-0.633, 4.863, -12.077], [2.484, 4.063, -12.037], [-6.8, 6.395, -11.964], [-9.973, 7.174, -11.978], [-3.732, 5.562, -11.851], [-1.777, 7.546, -11.068], [-2.602, 2.818, -11.108], [0.498, 2.067, -11.04], [-8.074, 9.182, -11.026], [-4.885, 8.349, -11.001], [-7.742, 11.531, -9.896], [0.697, 4.42, -9.906], [-1.886, 5.079, -9.836], [-8.172, 6.856, -9.826], [-5.645, 5.997, -9.564], [-3.448, 6.763, -9.311], [-6.256, 9.712, -9.055], [-1.339, 1.787, -9.022], [-9.684, 9.674, -8.972], [-5.901, 4.177, -7.822], [-1.917, 3.815, -7.735], [-5.929, 7.742, -7.671], [2.063, 3.801, -7.53], [-9.836, 7.754, -7.513], [0.029, -0.008, -6.124], [-3.919, 7.889, -6.313], [-7.839, 7.809, -6.215], [0.009, 3.936, -6.269], [-3.924, 3.909, -6.361], [0.0, 1.96, -4.852], [-7.841, 5.881, -4.852], [-7.841, 9.802, -4.852], [0.0, 5.881, -4.852], [-3.921, 5.881, -4.852], [-5.881, 9.802, -3.465], [-1.96, 5.881, -3.465], [-5.881, 5.881, -3.465], [1.96, 1.96, -3.465], [-1.96, 1.96, -3.465], [-9.802, 7.841, -2.079], [-5.881, 3.921, -2.079], [-5.881, 7.841, -2.079], [1.96, 3.921, -2.079], [-1.96, 3.921, -2.079], [-3.921, 7.841, -0.693], [0.0, 3.921, -0.693], [-3.921, 3.921, -0.693], [-7.841, 7.841, -0.693], [0.0, 0.0, -0.693], [-7.841, 5.881, 0.693], [0.0, 5.881, 0.693], [-3.921, 5.881, 0.693], [-7.841, 9.802, 0.693], [0.0, 1.96, 0.693], [-1.96, 5.881, 2.079], [1.96, 1.96, 2.079], [-1.96, 1.96, 2.079], [-5.881, 5.881, 2.079], [-5.881, 9.802, 2.079], [-5.881, 3.921, 3.465], [1.96, 3.921, 3.465], [-1.96, 3.921, 3.465], [-5.881, 7.841, 3.465], [-9.802, 7.841, 3.465], [0.0, 3.921, 4.852], [-7.841, 7.841, 4.852], [0.0, 0.0, 4.852], [-3.921, 3.921, 4.852], [-3.921, 7.841, 4.852], [-0.0, 5.878, 6.203], [-7.804, 9.796, 6.273], [0.059, 1.937, 6.241], [-3.969, 5.904, 6.229], [-7.888, 5.884, 6.278], [-1.941, 1.891, 7.549], [-1.98, 5.948, 7.55], [-5.926, 5.975, 7.653], [-9.744, 9.696, 7.68], [-5.895, 9.793, 7.771], [-1.97, 3.918, 8.767], [-5.906, 3.994, 8.96], [2.004, 3.851, 8.976], [-5.99, 7.838, 9.217], [-9.698, 7.811, 9.235], [-0.066, 3.889, 10.188], [-3.855, 3.93, 10.226], [-3.928, 7.946, 10.42], [-7.832, 11.722, 10.48], [-7.831, 7.772, 10.89], [-0.056, 5.85, 11.531], [-3.442, 5.883, 11.567], [-0.562, 2.02, 11.642], [-7.799, 10.041, 12.179], [-7.893, 5.447, 12.277], [1.426, 3.138, 12.505], [-5.373, 4.609, 12.517], [-2.099, 3.861, 12.572], [-7.867, 7.742, 13.555], [-10.992, 8.558, 13.595], [-4.75, 6.964, 13.626], [-1.634, 6.162, 13.629], [1.536, 5.436, 13.645], [-5.926, 9.725, 14.394], [-0.41, 3.391, 14.535], [-9.026, 10.457, 14.574], [-6.748, 4.992, 14.594], [-3.63, 4.203, 14.615], [-9.459, 8.034, 15.319], [-6.348, 7.26, 15.337], [-0.817, 0.963, 15.357], [-3.235, 6.475, 15.373], [-0.076, 5.665, 15.373], [-11.145, 7.462, 15.71], [-8.069, 6.687, 15.709], [-4.928, 5.911, 15.758], [1.379, 4.305, 15.758], [-1.773, 5.077, 15.765], [-7.643, 8.94, 16.604], [-2.168, 2.653, 16.642], [-4.544, 8.158, 16.635], [0.974, 1.872, 16.637], [-1.401, 7.352, 16.659], [-6.525, 6.172, 17.54], [-3.385, 5.381, 17.554], [-9.645, 6.945, 17.512], [2.91, 3.814, 17.544], [-0.235, 4.588, 17.555], [-3.002, 7.639, 18.452], [-3.773, 2.925, 18.457], [-6.136, 8.428, 18.435], [-9.256, 9.2, 18.434], [-0.632, 2.148, 18.45], [-1.565, 6.265, 18.826], [1.574, 5.488, 18.819], [-4.71, 7.06, 18.811], [-7.847, 7.854, 18.794], [0.791, 0.788, 18.808], [-1.961, 3.832, 19.718], [1.178, 3.051, 19.71], [-5.103, 4.614, 19.71], [-4.321, 9.325, 19.697], [-7.453, 10.113, 19.692], [-6.312, 7.33, 20.594], [-3.17, 6.54, 20.61], [-9.446, 8.114, 20.598], [-0.813, 1.058, 20.61], [-0.028, 5.759, 20.622], [-6.708, 4.883, 21.496], [-3.562, 4.1, 21.513], [-5.931, 9.6, 21.482], [-9.055, 10.377, 21.5], [-0.423, 3.319, 21.514], [-1.354, 7.438, 21.877], [-2.133, 2.74, 21.883], [-4.498, 8.225, 21.854], [-7.645, 9.027, 21.852], [0.994, 1.962, 21.87], [-1.746, 4.994, 22.794], [1.39, 4.221, 22.782], [-4.898, 5.777, 22.767], [-8.04, 6.562, 22.742], [-7.254, 11.285, 22.77]]}, "structure_relaxed_in_r2scan": {"lattice_angstrom": [[3.921, 3.921, 0.0], [-11.762, 7.841, 0.0], [4.558, -4.926, 37.812]], "species": ["Nb", "Nb", "Nb", "Nb", "Nb", "B", "B", "B", "B", "B", "B", "B", "B", "B", "B", "Nb", "Nb", "Nb", "Nb", "Nb", "Nb", "Nb", "Nb", "Nb", "Nb", "Ge", "Ge", "Si", "Ge", "Si", "Si", "Si", "Si", "Si", "Ge", "Ge", "Ge", "Ge", "Ge", "Si", "Si", "Si", "Si", "Si", "Ge", "Ge", "Ge", "Ge", "Ge", "Si", "Si", "Si", "Si", "Si", "Ge", "Ge", "Ge", "Ge", "Ge", "Si", "Si", "Si", "Si", "Si", "Ge", "Ge", "Ge", "Ge", "Ge", "Si", "Si", "Si", "Si", "Si", "Ge", "Ge", "Ge", "Ge", "Ge", "Si", "Si", "Si", "Si", "Si", "Ge", "Ge", "Ge", "Ge", "Ge", "Si", "Si", "Si", "Si", "Si", "Ge", "Ge", "Ge", "Ge", "Ge", "Si", "Si", "Si", "Si", "Si", "Ge", "Ge", "Ge", "Ge", "Si", "Si", "Si", "Si", "Nb", "Nb", "Nb", "Nb", "Nb", "Nb", "Nb", "Nb", "Nb", "Nb", "B", "B", "B", "B", "B", "B", "B", "B", "B", "B", "Nb", "Nb", "Nb", "Nb", "Nb", "Nb", "Nb", "Nb", "Nb", "Nb", "B", "B", "B", "B", "B", "B", "B", "B", "B", "B", "Nb", "Nb", "Nb", "Nb", "Nb", "Nb", "Nb", "Nb", "Nb", "Nb", "B", "B", "B", "B", "B", "B", "B", "B", "B", "B", "Nb", "Nb", "Nb", "Nb", "Nb"], "cartesian_positions_angstrom": [[1.11, 5.598, -14.166], [0.34, 0.878, -14.124], [-2.032, 6.361, -14.135], [-5.135, 7.162, -14.108], [-8.272, 7.948, -14.1], [0.683, 3.136, -13.251], [-2.453, 3.93, -13.279], [-7.908, 10.216, -13.236], [-5.532, 4.682, -13.216], [-4.738, 9.399, -13.203], [-0.991, 2.568, -12.89], [-4.15, 3.353, -12.88], [-3.317, 8.058, -12.832], [-9.613, 9.614, -12.829], [-6.445, 8.828, -12.815], [-0.662, 4.851, -12.112], [2.481, 4.039, -12.088], [-6.783, 6.368, -12.011], [-9.97, 7.175, -12.034], [-3.727, 5.547, -11.92], [-1.796, 7.516, -11.106], [-2.588, 2.783, -11.204], [0.487, 2.071, -11.063], [-8.083, 9.172, -11.07], [-4.893, 8.34, -11.065], [-7.746, 11.514, -9.958], [0.71, 4.452, -9.948], [-1.989, 4.962, -9.852], [-8.15, 6.853, -9.869], [-5.709, 6.037, -9.48], [-3.468, 6.719, -9.331], [-6.232, 9.687, -9.086], [-1.38, 1.877, -9.003], [-9.711, 9.685, -8.978], [-5.904, 4.122, -7.845], [-1.902, 3.856, -7.669], [-5.956, 7.762, -7.618], [2.066, 3.81, -7.538], [-9.829, 7.75, -7.534], [0.032, -0.011, -6.14], [-3.918, 7.885, -6.306], [-7.867, 7.815, -6.189], [0.035, 3.94, -6.24], [-3.925, 3.908, -6.346], [0.0, 1.96, -4.852], [-7.841, 5.881, -4.852], [-7.841, 9.802, -4.852], [0.0, 5.881, -4.852], [-3.921, 5.881, -4.852], [-5.881, 9.802, -3.465], [-1.96, 5.881, -3.465], [-5.881, 5.881, -3.465], [1.96, 1.96, -3.465], [-1.96, 1.96, -3.465], [-9.802, 7.841, -2.079], [-5.881, 3.921, -2.079], [-5.881, 7.841, -2.079], [1.96, 3.921, -2.079], [-1.96, 3.921, -2.079], [-3.921, 7.841, -0.693], [0.0, 3.921, -0.693], [-3.921, 3.921, -0.693], [-7.841, 7.841, -0.693], [0.0, 0.0, -0.693], [-7.841, 5.881, 0.693], [0.0, 5.881, 0.693], [-3.921, 5.881, 0.693], [-7.841, 9.802, 0.693], [0.0, 1.96, 0.693], [-1.96, 5.881, 2.079], [1.96, 1.96, 2.079], [-1.96, 1.96, 2.079], [-5.881, 5.881, 2.079], [-5.881, 9.802, 2.079], [-5.881, 3.921, 3.465], [1.96, 3.921, 3.465], [-1.96, 3.921, 3.465], [-5.881, 7.841, 3.465], [-9.802, 7.841, 3.465], [0.0, 3.921, 4.852], [-7.841, 7.841, 4.852], [0.0, 0.0, 4.852], [-3.921, 3.921, 4.852], [-3.921, 7.841, 4.852], [-0.002, 5.877, 6.2], [-7.814, 9.797, 6.263], [0.044, 1.936, 6.234], [-3.968, 5.902, 6.222], [-7.876, 5.882, 6.266], [-1.946, 1.876, 7.544], [-1.985, 5.94, 7.534], [-5.919, 5.953, 7.645], [-9.759, 9.709, 7.659], [-5.89, 9.786, 7.729], [-1.976, 3.909, 8.742], [-5.917, 3.976, 8.955], [1.98, 3.84, 8.986], [-5.975, 7.842, 9.187], [-9.703, 7.804, 9.188], [-0.095, 3.892, 10.17], [-3.86, 3.927, 10.173], [-3.94, 7.992, 10.426], [-7.814, 11.639, 10.437], [-7.839, 7.775, 10.826], [-0.063, 5.864, 11.521], [-3.52, 5.855, 11.562], [-0.538, 1.991, 11.586], [-7.672, 10.064, 12.228], [-7.978, 5.476, 12.315], [1.409, 3.141, 12.536], [-5.467, 4.649, 12.53], [-2.073, 3.883, 12.597], [-7.87, 7.767, 13.577], [-11.011, 8.592, 13.616], [-4.747, 6.988, 13.661], [-1.637, 6.184, 13.643], [1.545, 5.45, 13.646], [-5.918, 9.74, 14.433], [-0.422, 3.434, 14.588], [-9.034, 10.462, 14.602], [-6.771, 5.019, 14.64], [-3.637, 4.222, 14.626], [-9.456, 8.049, 15.348], [-6.359, 7.281, 15.369], [-0.826, 0.98, 15.38], [-3.239, 6.493, 15.399], [-0.082, 5.699, 15.38], [-11.146, 7.476, 15.744], [-8.061, 6.724, 15.747], [-4.931, 5.935, 15.789], [1.4, 4.331, 15.786], [-1.774, 5.102, 15.795], [-7.654, 8.957, 16.638], [-2.169, 2.673, 16.662], [-4.544, 8.166, 16.667], [0.972, 1.883, 16.656], [-1.402, 7.365, 16.675], [-6.523, 6.196, 17.574], [-3.382, 5.403, 17.587], [-9.639, 6.97, 17.542], [2.917, 3.833, 17.567], [-0.228, 4.617, 17.576], [-3.004, 7.655, 18.471], [-3.776, 2.946, 18.471], [-6.14, 8.443, 18.457], [-9.261, 9.218, 18.449], [-0.636, 2.166, 18.462], [-1.551, 6.271, 18.847], [1.59, 5.493, 18.84], [-4.694, 7.063, 18.839], [-7.835, 7.861, 18.821], [0.805, 0.793, 18.83], [-1.956, 3.836, 19.734], [1.179, 3.056, 19.724], [-5.099, 4.618, 19.733], [-4.319, 9.329, 19.721], [-7.454, 10.119, 19.716], [-6.3, 7.345, 20.614], [-3.157, 6.553, 20.63], [-9.435, 8.126, 20.605], [-0.802, 1.069, 20.621], [-0.014, 5.769, 20.632], [-6.71, 4.895, 21.511], [-3.558, 4.108, 21.525], [-5.936, 9.614, 21.492], [-9.056, 10.381, 21.509], [-0.418, 3.326, 21.524], [-1.33, 7.434, 21.896], [-2.114, 2.738, 21.897], [-4.476, 8.222, 21.874], [-7.632, 9.026, 21.869], [1.007, 1.967, 21.883], [-1.733, 4.983, 22.798], [1.401, 4.212, 22.795], [-4.888, 5.767, 22.78], [-8.036, 6.559, 22.754], [-7.252, 11.274, 22.773]]}}, {"contact_face": "(110)", "contact_strains_percent": [6.2, -2.2], "area_angstrom2": 92.2, "formula": "B48Ge49Nb62Si53", "electron_barrier_eV": 0.62, "hole_barrier_eV": 0.42, "interface_energy_J_per_m2": 1.89, "rough_electron_barriers_at_the_semiconductors_upper_and_lower_faces_from_the_field_in_its_middle_eV": [0.68, 0.56], "depth_of_the_deepest_atom_whose_bonding_differs_from_the_bulks_angstrom": 5.5, "k_mesh": [6, 2, 1], "largest_force_eV_per_angstrom": 0.09, "relaxation_settled": true, "thickest_mixed_layer_angstrom": 1.4, "contact_atoms": 110, "contact_atoms_over_3.6_angstrom_from_the_semiconductors": 78, "structure_from_the_learned_potential": {"lattice_angstrom": [[3.921, 3.921, 0.0], [-11.762, 11.762, 0.0], [-2.442, 0.535, 37.445]], "species": ["Nb", "Nb", "Nb", "Nb", "Nb", "Nb", "B", "B", "B", "B", "B", "B", "B", "B", "B", "B", "B", "B", "Nb", "Nb", "Nb", "Nb", "Nb", "Nb", "Nb", "Nb", "Nb", "Nb", "Nb", "Nb", "Si", "Si", "Si", "Si", "Ge", "Si", "Nb", "Si", "Ge", "Ge", "Ge", "Ge", "Ge", "Si", "Si", "Si", "Si", "Si", "Si", "Ge", "Ge", "Ge", "Ge", "Ge", "Ge", "Si", "Si", "Si", "Si", "Si", "Si", "Ge", "Ge", "Ge", "Ge", "Ge", "Ge", "Si", "Si", "Si", "Si", "Si", "Si", "Ge", "Ge", "Ge", "Ge", "Ge", "Ge", "Si", "Si", "Si", "Si", "Si", "Si", "Ge", "Ge", "Ge", "Ge", "Ge", "Ge", "Si", "Si", "Si", "Si", "Si", "Si", "Ge", "Ge", "Ge", "Ge", "Ge", "Ge", "Si", "Si", "Si", "Si", "Si", "Si", "Si", "Ge", "Ge", "Ge", "Ge", "Ge", "Ge", "Si", "Si", "Si", "Ge", "Si", "Si", "Nb", "Ge", "Ge", "Ge", "Ge", "Si", "Ge", "Ge", "Si", "Si", "Si", "Si", "Nb", "Nb", "Nb", "Nb", "Nb", "Nb", "Nb", "Nb", "Nb", "Nb", "Nb", "Nb", "B", "B", "B", "B", "B", "B", "B", "B", "B", "B", "B", "B", "Nb", "Nb", "Nb", "Nb", "Nb", "Nb", "Nb", "Nb", "Nb", "Nb", "Nb", "Nb", "B", "B", "B", "B", "B", "B", "B", "B", "B", "B", "B", "B", "Nb", "Nb", "Nb", "Nb", "Nb", "Nb", "Nb", "Nb", "Nb", "Nb", "Nb", "Nb", "B", "B", "B", "B", "B", "B", "B", "B", "B", "B", "B", "B", "Nb", "Nb", "Nb", "Nb", "Nb", "Nb"], "cartesian_positions_angstrom": [[-7.334, 9.056, -15.955], [-4.068, 8.402, -15.929], [-6.683, 13.639, -15.912], [-0.802, 7.735, -15.885], [1.828, 2.531, -15.88], [-1.461, 3.173, -15.86], [-3.773, 10.625, -15.069], [-7.031, 11.296, -15.025], [-10.258, 11.947, -14.997], [-4.418, 6.038, -14.996], [-1.156, 5.415, -14.977], [2.095, 4.764, -14.961], [-8.762, 10.628, -14.667], [-5.532, 9.967, -14.67], [0.398, 4.059, -14.59], [-2.911, 4.734, -14.601], [-8.08, 15.17, -14.602], [-2.234, 9.285, -14.602], [-5.152, 12.188, -13.853], [-5.852, 7.597, -13.814], [0.06, 1.701, -13.77], [-2.588, 6.962, -13.76], [-8.416, 12.833, -13.706], [0.666, 6.251, -13.6], [-3.965, 9.589, -12.958], [-1.318, 4.28, -12.899], [-7.231, 10.172, -12.927], [2.021, 3.619, -12.894], [-10.388, 10.835, -12.898], [-4.548, 4.946, -12.862], [-4.267, 7.367, -11.769], [-7.338, 7.878, -11.774], [-10.36, 13.163, -11.559], [-1.33, 6.546, -11.517], [-1.19, 1.96, -11.453], [-8.521, 11.669, -11.281], [-5.974, 12.173, -11.254], [-3.116, 3.647, -11.089], [0.429, 4.713, -10.956], [-7.92, 14.074, -10.779], [-3.964, 9.71, -10.34], [-7.613, 9.724, -10.169], [-4.165, 5.721, -10.113], [1.948, 1.995, -9.272], [1.743, 5.983, -9.249], [-2.012, 6.034, -9.174], [-9.776, 9.748, -9.056], [-2.149, 9.77, -8.82], [-5.75, 9.812, -8.794], [1.947, 3.978, -7.794], [-1.908, 4.001, -7.767], [-9.796, 11.812, -7.753], [-1.988, 7.795, -7.549], [-5.867, 11.816, -7.506], [-5.876, 7.817, -7.498], [-7.837, 7.853, -6.167], [-7.893, 11.765, -6.246], [0.056, 7.848, -6.28], [-3.911, 7.82, -6.172], [-0.013, 0.01, -6.326], [0.021, 3.922, -6.307], [-7.841, 9.802, -4.852], [-7.841, 13.722, -4.852], [-3.921, 5.881, -4.852], [-3.921, 9.802, -4.852], [0.0, 1.96, -4.852], [0.0, 5.881, -4.852], [-5.881, 5.881, -3.465], [-5.881, 9.802, -3.465], [1.96, 5.881, -3.465], [-1.96, 5.881, -3.465], [-9.802, 9.802, -3.465], [1.96, 1.96, -3.465], [-5.881, 7.841, -2.079], [-5.881, 11.762, -2.079], [-1.96, 3.921, -2.079], [-1.96, 7.841, -2.079], [-9.802, 11.762, -2.079], [1.96, 3.921, -2.079], [0.0, 7.841, -0.693], [-3.921, 7.841, -0.693], [0.0, 0.0, -0.693], [0.0, 3.921, -0.693], [-3.921, 11.762, -0.693], [-7.841, 11.762, -0.693], [-3.921, 5.881, 0.693], [-3.921, 9.802, 0.693], [0.0, 1.96, 0.693], [0.0, 5.881, 0.693], [-7.841, 9.802, 0.693], [-7.841, 13.722, 0.693], [1.96, 5.881, 2.079], [-1.96, 5.881, 2.079], [-9.802, 9.802, 2.079], [1.96, 1.96, 2.079], [-5.881, 5.881, 2.079], [-5.881, 9.802, 2.079], [-1.96, 3.921, 3.465], [-1.96, 7.841, 3.465], [-9.802, 11.762, 3.465], [1.96, 3.921, 3.465], [-5.881, 7.841, 3.465], [-5.881, 11.762, 3.465], [0.0, 0.0, 4.852], [0.0, 3.921, 4.852], [-3.921, 11.762, 4.852], [-7.841, 11.762, 4.852], [0.0, 7.841, 4.852], [-3.921, 7.841, 4.852], [-1.81, 2.116, 7.492], [0.093, 1.96, 6.111], [-0.047, 5.874, 6.276], [-7.857, 9.843, 6.282], [-7.718, 13.712, 6.206], [-4.024, 5.857, 6.296], [-3.99, 9.797, 6.324], [-9.727, 13.523, 7.435], [-5.851, 13.894, 7.76], [-5.965, 9.992, 7.776], [2.373, 3.85, 8.33], [-2.072, 9.951, 7.794], [-2.265, 5.946, 7.946], [0.051, 5.572, 9.078], [-9.648, 12.004, 9.329], [-0.602, 2.826, 9.557], [-6.015, 11.989, 9.238], [-6.378, 8.086, 9.215], [-3.606, 6.696, 9.699], [-2.37, 4.518, 10.072], [-1.682, 9.035, 10.068], [-7.848, 15.022, 10.223], [-4.618, 9.734, 10.321], [-7.923, 10.392, 10.281], [1.391, 3.93, 10.502], [-1.768, 6.859, 11.574], [-5.074, 7.519, 11.55], [-7.686, 12.696, 11.408], [1.452, 6.247, 11.611], [-4.374, 12.055, 11.399], [-10.974, 13.341, 11.521], [0.16, 8.838, 12.371], [-6.362, 10.085, 12.408], [-0.495, 4.25, 12.347], [-3.089, 9.442, 12.407], [-5.741, 14.67, 12.351], [-8.985, 15.326, 12.525], [-3.45, 7.102, 13.26], [-0.203, 6.45, 13.281], [-2.83, 11.672, 13.218], [-6.072, 12.315, 13.157], [3.072, 5.803, 13.268], [-9.329, 12.955, 13.206], [-1.921, 5.753, 13.645], [-1.253, 10.322, 13.645], [-7.817, 11.647, 13.57], [-4.538, 11.001, 13.589], [1.324, 5.109, 13.679], [-7.12, 16.209, 13.639], [-1.622, 7.998, 14.534], [1.639, 7.355, 14.54], [-4.895, 8.646, 14.517], [-4.243, 13.225, 14.474], [-7.491, 13.859, 14.493], [0.979, 2.759, 14.533], [-0.325, 5.35, 15.438], [2.945, 4.708, 15.44], [-3.588, 6.003, 15.426], [-6.201, 11.236, 15.378], [-2.937, 10.582, 15.406], [-9.464, 11.882, 15.395], [-0.677, 3.01, 16.333], [-9.166, 14.108, 16.309], [-0.019, 7.575, 16.339], [-6.558, 8.886, 16.298], [-3.287, 8.228, 16.324], [-5.896, 13.455, 16.289], [-10.897, 13.443, 16.697], [-7.632, 12.788, 16.669], [1.509, 6.263, 16.711], [-5.018, 7.558, 16.692], [-1.753, 6.911, 16.709], [-4.367, 12.136, 16.665], [-7.33, 15.016, 17.571], [-7.981, 10.441, 17.563], [1.164, 3.911, 17.6], [-1.448, 9.133, 17.604], [-2.103, 4.564, 17.612], [-4.715, 9.786, 17.579], [-0.15, 6.491, 18.504], [3.117, 5.842, 18.489], [-3.416, 7.138, 18.488], [-6.027, 12.369, 18.448], [-2.762, 11.712, 18.464], [-9.295, 13.026, 18.465], [-0.499, 4.148, 19.394], [-8.992, 15.257, 19.369], [0.158, 8.71, 19.403], [-6.38, 10.018, 19.35], [-3.111, 9.358, 19.381], [-5.733, 14.601, 19.344], [1.036, 2.826, 19.752], [-7.462, 13.936, 19.722], [1.686, 7.4, 19.775], [-4.843, 8.692, 19.746], [-1.579, 8.041, 19.771], [-4.188, 13.268, 19.719], [-7.153, 16.164, 20.64], [-7.816, 11.576, 20.606], [1.342, 5.046, 20.672], [-1.277, 10.265, 20.662], [-1.932, 5.701, 20.694], [-4.54, 10.914, 20.638]]}, "structure_relaxed_in_r2scan": {"lattice_angstrom": [[3.921, 3.921, 0.0], [-11.762, 11.762, 0.0], [-2.429, 0.527, 37.431]], "species": ["Nb", "Nb", "Nb", "Nb", "Nb", "Nb", "B", "B", "B", "B", "B", "B", "B", "B", "B", "B", "B", "B", "Nb", "Nb", "Nb", "Nb", "Nb", "Nb", "Nb", "Nb", "Nb", "Nb", "Nb", "Nb", "Si", "Si", "Si", "Si", "Ge", "Si", "Nb", "Si", "Ge", "Ge", "Ge", "Ge", "Ge", "Si", "Si", "Si", "Si", "Si", "Si", "Ge", "Ge", "Ge", "Ge", "Ge", "Ge", "Si", "Si", "Si", "Si", "Si", "Si", "Ge", "Ge", "Ge", "Ge", "Ge", "Ge", "Si", "Si", "Si", "Si", "Si", "Si", "Ge", "Ge", "Ge", "Ge", "Ge", "Ge", "Si", "Si", "Si", "Si", "Si", "Si", "Ge", "Ge", "Ge", "Ge", "Ge", "Ge", "Si", "Si", "Si", "Si", "Si", "Si", "Ge", "Ge", "Ge", "Ge", "Ge", "Ge", "Si", "Si", "Si", "Si", "Si", "Si", "Si", "Ge", "Ge", "Ge", "Ge", "Ge", "Ge", "Si", "Si", "Si", "Ge", "Si", "Si", "Nb", "Ge", "Ge", "Ge", "Ge", "Si", "Ge", "Ge", "Si", "Si", "Si", "Si", "Nb", "Nb", "Nb", "Nb", "Nb", "Nb", "Nb", "Nb", "Nb", "Nb", "Nb", "Nb", "B", "B", "B", "B", "B", "B", "B", "B", "B", "B", "B", "B", "Nb", "Nb", "Nb", "Nb", "Nb", "Nb", "Nb", "Nb", "Nb", "Nb", "Nb", "Nb", "B", "B", "B", "B", "B", "B", "B", "B", "B", "B", "B", "B", "Nb", "Nb", "Nb", "Nb", "Nb", "Nb", "Nb", "Nb", "Nb", "Nb", "Nb", "Nb", "B", "B", "B", "B", "B", "B", "B", "B", "B", "B", "B", "B", "Nb", "Nb", "Nb", "Nb", "Nb", "Nb"], "cartesian_positions_angstrom": [[-7.326, 9.068, -15.934], [-4.05, 8.416, -15.899], [-6.681, 13.637, -15.906], [-0.79, 7.749, -15.857], [1.826, 2.529, -15.866], [-1.453, 3.181, -15.836], [-3.786, 10.648, -15.081], [-7.044, 11.305, -15.044], [-10.269, 11.934, -15.014], [-4.409, 6.038, -14.997], [-1.147, 5.404, -14.982], [2.108, 4.752, -14.971], [-8.756, 10.629, -14.674], [-5.516, 9.984, -14.674], [0.408, 4.065, -14.578], [-2.888, 4.747, -14.586], [-8.061, 15.181, -14.607], [-2.216, 9.308, -14.587], [-5.171, 12.205, -13.882], [-5.841, 7.617, -13.843], [0.066, 1.717, -13.783], [-2.561, 6.983, -13.788], [-8.442, 12.841, -13.757], [0.683, 6.277, -13.672], [-3.965, 9.618, -12.938], [-1.301, 4.308, -12.868], [-7.193, 10.198, -12.927], [2.055, 3.623, -12.871], [-10.383, 10.835, -12.896], [-4.526, 4.974, -12.838], [-4.188, 7.386, -11.78], [-7.35, 7.914, -11.776], [-10.412, 13.174, -11.5], [-1.289, 6.51, -11.486], [-1.212, 1.987, -11.456], [-8.534, 11.678, -11.31], [-6.013, 12.279, -11.275], [-3.125, 3.726, -11.043], [0.468, 4.523, -10.921], [-7.99, 14.155, -10.798], [-4.005, 9.769, -10.306], [-7.639, 9.75, -10.146], [-4.141, 5.803, -10.08], [1.934, 1.97, -9.234], [1.729, 5.966, -9.257], [-1.982, 6.054, -9.16], [-9.822, 9.708, -9.009], [-2.147, 9.79, -8.822], [-5.789, 9.794, -8.753], [1.94, 3.977, -7.777], [-1.913, 3.998, -7.775], [-9.806, 11.781, -7.738], [-1.983, 7.81, -7.547], [-5.882, 11.794, -7.486], [-5.877, 7.809, -7.474], [-7.843, 7.851, -6.157], [-7.901, 11.755, -6.229], [0.053, 7.857, -6.276], [-3.907, 7.817, -6.164], [-0.018, -0.001, -6.31], [0.012, 3.92, -6.296], [-7.841, 9.802, -4.852], [-7.841, 13.722, -4.852], [-3.921, 5.881, -4.852], [-3.921, 9.802, -4.852], [0.0, 1.96, -4.852], [0.0, 5.881, -4.852], [-5.881, 5.881, -3.465], [-5.881, 9.802, -3.465], [1.96, 5.881, -3.465], [-1.96, 5.881, -3.465], [-9.802, 9.802, -3.465], [1.96, 1.96, -3.465], [-5.881, 7.841, -2.079], [-5.881, 11.762, -2.079], [-1.96, 3.921, -2.079], [-1.96, 7.841, -2.079], [-9.802, 11.762, -2.079], [1.96, 3.921, -2.079], [0.0, 7.841, -0.693], [-3.921, 7.841, -0.693], [0.0, 0.0, -0.693], [0.0, 3.921, -0.693], [-3.921, 11.762, -0.693], [-7.841, 11.762, -0.693], [-3.921, 5.881, 0.693], [-3.921, 9.802, 0.693], [0.0, 1.96, 0.693], [0.0, 5.881, 0.693], [-7.841, 9.802, 0.693], [-7.841, 13.722, 0.693], [1.96, 5.881, 2.079], [-1.96, 5.881, 2.079], [-9.802, 9.802, 2.079], [1.96, 1.96, 2.079], [-5.881, 5.881, 2.079], [-5.881, 9.802, 2.079], [-1.96, 3.921, 3.465], [-1.96, 7.841, 3.465], [-9.802, 11.762, 3.465], [1.96, 3.921, 3.465], [-5.881, 7.841, 3.465], [-5.881, 11.762, 3.465], [0.0, 0.0, 4.852], [0.0, 3.921, 4.852], [-3.921, 11.762, 4.852], [-7.841, 11.762, 4.852], [0.0, 7.841, 4.852], [-3.921, 7.841, 4.852], [-1.775, 2.081, 7.505], [0.089, 1.943, 6.095], [-0.054, 5.889, 6.29], [-7.875, 9.842, 6.274], [-7.717, 13.722, 6.205], [-4.007, 5.857, 6.279], [-3.979, 9.805, 6.315], [-9.733, 13.509, 7.425], [-5.866, 13.893, 7.769], [-5.97, 9.994, 7.738], [2.31, 3.833, 8.319], [-2.056, 9.964, 7.772], [-2.245, 5.991, 7.923], [0.048, 5.604, 9.081], [-9.654, 12.045, 9.368], [-0.665, 2.842, 9.564], [-6.01, 11.961, 9.226], [-6.339, 8.076, 9.188], [-3.6, 6.695, 9.684], [-2.322, 4.588, 10.102], [-1.744, 8.978, 10.027], [-7.891, 15.016, 10.174], [-4.592, 9.748, 10.359], [-7.908, 10.425, 10.307], [1.354, 3.931, 10.498], [-1.808, 6.848, 11.6], [-5.094, 7.502, 11.548], [-7.683, 12.725, 11.411], [1.442, 6.244, 11.6], [-4.368, 12.082, 11.382], [-10.999, 13.353, 11.5], [0.157, 8.807, 12.429], [-6.334, 10.088, 12.426], [-0.494, 4.25, 12.424], [-3.074, 9.445, 12.465], [-5.733, 14.661, 12.385], [-8.989, 15.326, 12.537], [-3.48, 7.111, 13.284], [-0.209, 6.457, 13.302], [-2.845, 11.691, 13.224], [-6.078, 12.322, 13.175], [3.064, 5.808, 13.28], [-9.337, 12.962, 13.218], [-1.913, 5.761, 13.683], [-1.233, 10.331, 13.678], [-7.806, 11.659, 13.598], [-4.519, 11.022, 13.614], [1.337, 5.137, 13.694], [-7.113, 16.232, 13.652], [-1.632, 8.006, 14.547], [1.627, 7.366, 14.543], [-4.895, 8.661, 14.527], [-4.244, 13.243, 14.477], [-7.495, 13.87, 14.497], [0.981, 2.774, 14.533], [-0.315, 5.359, 15.468], [2.96, 4.714, 15.459], [-3.578, 6.009, 15.465], [-6.186, 11.246, 15.416], [-2.924, 10.595, 15.447], [-9.45, 11.894, 15.428], [-0.695, 3.022, 16.329], [-9.179, 14.125, 16.304], [-0.034, 7.587, 16.341], [-6.57, 8.906, 16.297], [-3.299, 8.246, 16.327], [-5.908, 13.47, 16.291], [-10.867, 13.435, 16.706], [-7.6, 12.781, 16.685], [1.539, 6.256, 16.723], [-4.987, 7.559, 16.715], [-1.726, 6.906, 16.73], [-4.335, 12.136, 16.684], [-7.331, 15.017, 17.557], [-7.981, 10.448, 17.553], [1.158, 3.912, 17.582], [-1.449, 9.138, 17.595], [-2.108, 4.566, 17.6], [-4.714, 9.794, 17.574], [-0.132, 6.492, 18.521], [3.135, 5.845, 18.499], [-3.392, 7.142, 18.513], [-6.006, 12.376, 18.468], [-2.738, 11.721, 18.489], [-9.277, 13.03, 18.472], [-0.508, 4.152, 19.381], [-9.004, 15.261, 19.353], [0.154, 8.718, 19.389], [-6.384, 10.033, 19.341], [-3.114, 9.372, 19.373], [-5.738, 14.611, 19.329], [1.063, 2.815, 19.753], [-7.434, 13.928, 19.727], [1.715, 7.394, 19.778], [-4.8, 8.686, 19.758], [-1.544, 8.041, 19.778], [-4.152, 13.268, 19.726], [-7.152, 16.156, 20.601], [-7.806, 11.582, 20.577], [1.342, 5.043, 20.642], [-1.258, 10.265, 20.64], [-1.921, 5.696, 20.661], [-4.525, 10.917, 20.615]]}}], "notes_on_the_results": {"notes": ["the search could add or remove atoms at the chemical potentials given, as if from a reservoir, and the interface energy includes what that gained; had the two crystals been their only source, with pure elements left over, the same cells would give 2.75 J/m², or less if those elements reacted in turn"]}, "run_times": ["structure search with the learned potential PET-MAD, 6 runs (177 to 217 atoms): 726 to 1,045 s each on 16 vCPUs (AMD EPYC, Intel Xeon).", "r²SCAN relaxation in our DFT code, 3 runs (177 to 212 atoms): 274 to 406 s each on 16 vCPUs (AMD EPYC, Intel Xeon).", "r²SCAN single point in our DFT code (211 atoms): 836 s on 16 vCPUs (AMD EPYC).", "r²SCAN single point in our DFT code (177 atoms): 345 s on 16 vCPUs (AMD EPYC).", "r²SCAN single point in our DFT code (212 atoms): 198 s on 60 vCPUs (AMD EPYC)."]}